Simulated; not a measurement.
{"formula": "Ca2Al3O5(OH)3", "space_group": "Cmce", "property": "electric field gradients and quadrupole couplings", "method": {"name": "r²SCAN", "program": "dft", "known_error": "In our tests on 74 crystals, 83 quadrupole couplings of various elements lay typically 10% from the measured ones, and within 25% four times in five, though small ones can be far off."}, "notes": ["The gradients are for atoms at rest. Vzz is the tensor's principal value of largest size. A coupling is the size of eQVzz/h, for the isotope's tabulated quadrupole moment Q (Stone, IAEA, INDC(NDS)-0833, 2021). A site's number counts its element's sites in the structure's order.", "Our tests had no ²H. Where water or a CH₃, NH₃ or NH₄ group turns, a measured coupling is an average, and can be far smaller.", "The remaining notes are on the crystal's structure and ground state.", "The gap in r²SCAN is typically 20 to 30% too narrow, by our tests."], "caution": "Some of these results are doubtful; see the notes after them.", "structure": {"cell": {"a": 12.811, "b": 8.846, "c": 12.391}, "sites": [["Ca", "8d", 0.1417, 0, 0], ["Ca", "8f", 0, 0.2135, 0.3499], ["Al", "8e", 0.25, 0.1125, 0.25], ["Al", "16g", 0.1228, 0.1355, 0.6295], ["O", "8f", 0, 0.0334, 0.8888], ["O", "8f", 0, 0.0514, 0.6458], ["O", "16g", 0.1301, 0.2228, 0.4982], ["O", "16g", 0.1382, 0.2217, 0.225], ["O", "16g", 0.221, 0.0046, 0.3668], ["H", "8f", 0, 0.0131, 0.1813], ["H", "16g", 0.1729, 0.1582, 0.4514]], "relaxed_in": "r²SCAN", "starting_structure": "a calculated one from the Materials Project"}, "values": {"sites": {"Ca1": {"Vzz_1e21_V_per_m2": 3.04, "asymmetry": 0.76, "isotope": "43Ca", "quadrupole_coupling_size_MHz": 3.0, "highest_NQR_line_MHz": 0.604}, "Ca2": {"Vzz_1e21_V_per_m2": -2.82, "asymmetry": 0.11, "isotope": "43Ca", "quadrupole_coupling_size_MHz": 2.78, "highest_NQR_line_MHz": 0.596}, "Al1": {"Vzz_1e21_V_per_m2": -0.64, "asymmetry": 0.54, "Vzz_axis": "at 38° to its shortest bond (to O)", "isotope": "27Al", "quadrupole_coupling_size_MHz": 2.28, "highest_NQR_line_MHz": 0.65}, "Al2": {"Vzz_1e21_V_per_m2": 1.28, "asymmetry": 0.51, "Vzz_axis": "towards a neighbouring O", "isotope": "27Al", "quadrupole_coupling_size_MHz": 4.54, "highest_NQR_line_MHz": 1.3}, "O1": {"Vzz_1e21_V_per_m2": 12.3, "asymmetry": 0.05, "isotope": "17O", "quadrupole_coupling_size_MHz": 7.63, "highest_NQR_line_MHz": 2.29}, "O2": {"Vzz_1e21_V_per_m2": 3.01, "asymmetry": 0.62, "isotope": "17O", "quadrupole_coupling_size_MHz": 1.86, "highest_NQR_line_MHz": 0.525}, "O3": {"Vzz_1e21_V_per_m2": 10.6, "asymmetry": 0.39, "isotope": "17O", "quadrupole_coupling_size_MHz": 6.59, "highest_NQR_line_MHz": 1.92}, "O4": {"Vzz_1e21_V_per_m2": 2.71, "asymmetry": 0.71, "isotope": "17O", "quadrupole_coupling_size_MHz": 1.68, "highest_NQR_line_MHz": 0.465}, "O5": {"Vzz_1e21_V_per_m2": 2.51, "asymmetry": 0.89, "isotope": "17O", "quadrupole_coupling_size_MHz": 1.55, "highest_NQR_line_MHz": 0.418}, "H1": {"Vzz_1e21_V_per_m2": 4.55, "asymmetry": 0.0, "isotope": "2H", "quadrupole_coupling_size_MHz": 0.314, "highest_NQR_line_MHz": 0.236}, "H2": {"Vzz_1e21_V_per_m2": 3.42, "asymmetry": 0.07, "isotope": "2H", "quadrupole_coupling_size_MHz": 0.236, "highest_NQR_line_MHz": 0.181}}}, "ground_state": {"method": "r²SCAN", "program": "dft", "energy_above_hull_meV_per_atom": 0, "magnetic_order": "none"}, "notes_on_the_results": {"notes": ["By Löwdin's projections, Al1's p orbital along the axis of Vzz holds 0.41 electrons, and the two across it 0.40 each on average; Al2's p orbital along the axis of Vzz holds 0.40 electrons, and the two across it 0.40 each on average. These counts move charge from anions to cations, so they compare only between sites with like neighbours, and to about 0.03 electron. In our tests an imbalance of under 0.2 electron followed the gradient poorly.", "Where the asymmetry is near 1, Vzz's sign and axis say little."]}, "run_times": {"this_property": ["r²SCAN single point with electric field gradients (64 atoms, 63 k-points): 15 s on 16 vCPUs (AMD EPYC).", "r²SCAN single point (64 atoms, 63 k-points): 30 s on 16 vCPUs (AMD EPYC).", "Together these used 12 vCPU-minutes."]}}